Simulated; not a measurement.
{"formula": "LaPd5Sn2", "space_group": "Immm", "property": "orbital make-up of the electronic states", "method": {"name": "r²SCAN, with Löwdin's projections of the states", "program": "our DFT code", "known_error": "In our tests on 61 crystals, our DFT code and VASP agreed within 0.05 eV on a centre and 1 point on a share nine times in ten, but another choice of orbitals often changes a share by 10 to 60% of itself, and typically moves a centre by 0.1 eV, or by 0.3 for an early metal's d and 0.7 for a metal's p."}, "notes": ["Our DFT code projects the states on free atoms' orbitals, made orthogonal by Löwdin's method, and our own script averages over energy, so counts and shares are approximate.", "A shell's centre is the mean energy of the middle 80% of its filled states, over all its element's atoms, and its marks are the means around their 10% and 90% points. Its count includes its share of the bonds, so a formally empty shell has one too.", "Energies are from the Fermi level, and states are counted down to −12 eV, or −17 for La 5d, Sn 5s and Sn 5p. A shell may have gaps between its marks, so its centre is a mean and needn't be a level. Weight in a distant band can pull a mark far out, and the centre too.", "Densities of states are of both spins, and are converged to about 5%, except beside narrow peaks and in dips. Those at the Fermi level are averaged over about 0.1 eV, so beside a steep edge they take in its tail.", "The rest of the states lies in shells that aren't named, such as most elements' outer s, or in no orbital, as between the atoms. Most metals' empty p shells aren't projected on, so their neighbours' counts and shares take in part of that weight.", "The d shell of La is wide enough to take in part of the neighbours' states, so its weight in the filled states and at the Fermi level can be too high.", "The f shell of La is empty in the free atom, so its count is mixed in from other states, and its weight in the filled states and at the Fermi level depends much on the projection.", "These states are calculated without spin–orbit coupling, which would split Sn 5p."], "values": {"filled_shells": {"La 5d": {"electrons_per_atom": 2.0, "centre_eV": -3.13, "lower_mark_eV": -5.3, "upper_mark_eV": -0.7}, "La 4f": {"electrons_per_atom": 0.2, "centre_eV": -2.71, "lower_mark_eV": -4.3, "upper_mark_eV": -0.7}, "Pd 4d": {"electrons_per_atom": 9.3, "centre_eV": -3.2, "lower_mark_eV": -4.7, "upper_mark_eV": -1.8}, "Sn 5s": {"electrons_per_atom": 1.4, "centre_eV": -7.76, "lower_mark_eV": -9.3, "upper_mark_eV": -2.2}, "Sn 5p": {"electrons_per_atom": 2.5, "centre_eV": -3.34, "lower_mark_eV": -5.5, "upper_mark_eV": -0.5}}, "states_at_the_fermi_level_per_eV_per_atom": 0.49, "mean_states_per_eV_per_atom_in_ranges_from_the_fermi_level": {"−1.5 to 0 eV": 0.42, "−0.3 to 0 eV": 0.41, "0 to 0.3 eV": 0.44, "0 to 1.5 eV": 0.37}, "shares_at_the_fermi_level_percent": {"Pd 4d": 39, "Sn 5p": 34, "La 5d": 10, "Sn 5s": 4, "La 4f": 1, "the rest": 13}, "states_at_the_fermi_level_per_eV_per_atom_of_its_element": {"La 5d": 0.38, "La 4f": 0.044, "Pd 4d": 0.3, "Sn 5s": 0.071, "Sn 5p": 0.67}}, "structure": {"cell": {"a": 4.317, "b": 5.82, "c": 12.571}, "sites": [["La", "2a", 0, 0, 0], ["Pd", "2d", 0.5, 0, 0.5], ["Pd", "8l", 0, 0.2345, 0.3833], ["Sn", "4j", 0.5, 0, 0.2859]], "relaxed_in": "r²SCAN", "starting_structure": "a calculated one from the Alexandria database"}, "ground_state": {"method": "r²SCAN", "program": "our DFT code", "energy_above_hull_meV_per_atom": 79, "magnetic_order": "none"}, "notes_on_the_results": {"notes": ["Within 1.5 eV of the Fermi level the density of states, per eV and atom and averaged over about 0.1 eV, is highest (0.55) at −1.20 eV. Within 1.5 eV of the Fermi level it is lowest (0.29) at +0.60 eV."]}, "run_times": {"this_property": ["Our DFT code, r²SCAN single point with density of states (8 atoms, 9×9×9 k-mesh, 16×16×16 k-mesh for the density of states): 42 s on 16 vCPUs (AMD EPYC)."]}}